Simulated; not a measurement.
{"formula": "YNb2Mn9", "space_group": "C2/m", "property": "magnetic ground state among collinear orders", "method": {"name": "r²SCAN", "program": "dft", "known_error": "On metals of V to Ni other than oxides and halides in our tests, it told rightly whether a magnet has a net moment or is an antiferromagnet in 82 of 96, made strong magnets' net moments 14% too large on average, and gave moments to 13 of 22 that have no magnetic order. Its competing phases and elements may have used any of our builds. Put on one zero, their energies agreed within 0.13 meV per atom in nine of ten, but about one magnetic run in fifty ended in another state."}, "notes": ["The moments are spins alone, and a site's is that within a sphere whose radius is about 0.4 of its atom's shortest bond.", "A label such as Mn1 counts that element's sites, in the structure's order.", "Plain r²SCAN's moments in the antiferromagnetic metals that we tested were about right where the measured ones are large, but 1 to 2 μB too high where those are about 2 μB or less. Plain r²SCAN also gives moments, small or large, to many metals that have no magnetic order.", "r²SCAN's large moments on Mn made several metals' volumes over 5% too large in our tests."], "caution": "Some of these results are doubtful; see the notes after them.", "values": {"magnetic_order": "antiferromagnetic", "kind_of_order_is_decided_in_this_method": true, "net_moment_μB_per_formula_unit": 0.0, "site_moments_μB": {"Nb": [0.37, -0.37], "Mn1": [2.87, -2.87], "Mn2": [3.54, -3.54], "Mn4": [3.18, -3.18], "Mn3": [3.26, -3.26]}, "list_of_orders": [{"order": "the ground state's order (spins opposed in all of the Mn–Mn pairs at 2.48 Å, 2/3 at 2.50 Å, none at 2.65 Å, 2/3 at 2.68 Å and 2/3 of the Mn–Nb pairs at 2.92 Å)", "energy_meV_per_magnetic_atom": -269}, {"order": "spins opposed in all of the Mn–Mn pairs at 2.48 Å, none at 2.50 Å, none at 2.65 Å, all at 2.68 Å and all of the Mn–Nb pairs at 2.92 Å (0.8 μB on Nb)", "energy_meV_per_magnetic_atom": -247}, {"order": "spins opposed in all of the Mn–Mn pairs at 2.48 Å, 2/3 at 2.50 Å, none at 2.65 Å, 1/3 at 2.68 Å and 2/3 of the Mn–Nb pairs at 2.92 Å", "energy_meV_per_magnetic_atom": -228}, {"order": "Mn opposed to Nb (spins opposed in none of the Mn–Mn pairs at 2.48 Å, none at 2.50 Å, none at 2.65 Å, none at 2.68 Å and all of the Mn–Nb pairs at 2.92 Å) (1.3 μB on Nb)", "energy_meV_per_magnetic_atom": 0}]}, "structure": {"cell": {"a": 8.852, "b": 5.183, "c": 8.761, "beta": 109.98}, "sites": [["Y", "2a", 0, 0, 0], ["Nb", "4i", 0.1295, 0, 0.4289], ["Mn", "2d", 0, 0.5, 0.5], ["Mn", "4i", 0.3373, 0, 0.0122], ["Mn", "4i", 0.4058, 0, 0.731], ["Mn", "8j", 0.1705, 0.2476, 0.7405]], "relaxed_in": "r²SCAN", "starting_structure": "a calculated one from the Alexandria database"}, "ground_state": {"method": "r²SCAN", "program": "dft", "energy_above_hull_meV_per_atom": 50}, "notes_on_the_results": {"notes": ["By their coarse meshes of k-points, the list's energies can be several meV off.", "The crystal's relaxation began in space group R-3m with 12 atoms in the primitive cell, and didn't keep that symmetry.", "Spins are opposed in all of the Mn1–Mn3 pairs at 2.44 Å and in all of the Mn3–Mn4 pairs at 2.47 Å.", "This is the lowest state found from 72 collinear starts. The list's distances and energies, per Mn, are from rougher runs with fewer k-points, on one structure close to the final one. With the two compared states relaxed and with the full k-points, this state lies 311 meV per Mn below parallel spins. The list leaves out further states, from −220 up.", "In the relaxed state with parallel spins, an ion's moment is under half of its size here, so that difference isn't a coupling of the spins."]}}